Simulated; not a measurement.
{"formula": "MgPd5P2", "space_group": "Immm", "property": "relaxed structure and formation energy", "method": {"name": "r²SCAN", "program": "dft", "known_error": "On compounds other than oxides and halides in our tests, it missed measured formation enthalpies by 0.06 eV per atom and volumes by 1.6% on average. Its competing phases and elements may have used any of our builds. Put on one zero, their energies agreed within 0.13 meV per atom in nine of ten, but about one magnetic run in fifty ended in another state."}, "notes": ["The hull is built from a list of measured and predicted phases of these elements, in the same method. Most of those were relaxed by a learned potential and then loosely by DFT, which in a few left the potential's cell as it was.", "In our tests the cohesive energies of 22 transition metals missed by 0.4 eV per atom on average, and a compound carries its elements' errors in proportion.", "The states at the Fermi level are averaged over about 0.1 eV.", "A label such as Pd1 counts that element's sites, in the structure's order.", "The formation energy is relative to hcp Mg, fcc Pd (ferromagnetic in r²SCAN, unlike the real metal; the moments lower that metal by about 10 meV per Pd atom) and black P (measured enthalpies usually start from red P or else from white P, which lies higher).", "Our list of phases has no other structure of this formula, so none was compared."], "structure": {"cell": {"a": 3.774, "b": 5.968, "c": 11.204}, "sites": [["Mg", "2a", 0, 0, 0], ["Pd", "2d", 0.5, 0, 0.5], ["Pd", "8l", 0, 0.2468, 0.3574], ["P", "4j", 0.5, 0, 0.2954]], "relaxed_in": "r²SCAN", "before_relaxation": {"source": "a calculated one from the Alexandria database", "space_group": "Immm", "cell": {"a": 3.753, "b": 6.056, "c": 11.316}, "sites": [["Mg", "2a", 0, 0, 0], ["Pd", "2d", 0.5, 0, 0.5], ["Pd", "8l", 0, 0.2474, 0.3573], ["P", "4j", 0.5, 0, 0.2954]]}}, "values": {"formation_energy_eV_per_atom": -0.528, "energy_above_hull_meV_per_atom": 89, "cohesive_energy_eV_per_atom": 4.15, "band_gap_eV": 0.0, "states_at_fermi_level_per_eV_per_atom": 0.37, "unenhanced_sommerfeld_coefficient_mJ_per_K2_per_mol_of_atoms": 0.88, "density_g_per_cm3": 8.14, "volume_Å3_per_atom": 15.77, "magnetic_order": "none", "dimensions_of_bonding": 3, "is_polar": false, "nearest_neighbours_Å": {"Pd–P": 2.28, "Mg–Pd": 2.9}, "neighbours": {"Mg": "10 Pd (8 at 2.90 and 2 at 2.98 Å)", "Pd1": "2 P at 2.29 Å (180° apart), 8 Pd at 2.88 Å and 2 Mg at 2.98 Å", "Pd2": "3 P (1 at 2.28 and 2 at 2.49 Å), 6 Pd at 2.88 to 3.06 Å and 2 Mg at 2.90 Å", "P": "7 Pd (2 at 2.28, 1 at 2.29 and 4 at 2.49 Å)"}, "shortest_distances_of_other_pairs_Å": {"Mg–Mg": 3.77}, "lowest_mixture_of_other_formulas": [{"formula": "Mg3Pd20P6", "space_group": "Fm-3m", "share_of_atoms": 0.659, "formation_energy_eV_per_atom": -0.609, "structure_is_from": "Alexandria"}, {"formula": "Mg2Pd5P2", "space_group": "P4/mmm", "share_of_atoms": 0.256, "formation_energy_eV_per_atom": -0.674, "structure_is_by_analogy": true}, {"formula": "PdP2", "space_group": "C2/c", "share_of_atoms": 0.085, "formation_energy_eV_per_atom": -0.497, "structure_is_from": "the Materials Project"}], "energy_above_that_mixture_meV_per_atom": 89}, "notes_on_the_results": {"notes": ["DFT reaches this structure both by itself and after a learned potential has taken the relaxation's first steps. No distortion of lower symmetry was looked for, except any that an order of spins or orbitals brings, so the crystal may be unstable against one.", "Through its 2 P, Pd1 shares corners with 12 Pd (Pd–P–Pd 74 to 139°). Through its 3 P, Pd2 shares edges with 3 Pd, and corners with 12 Pd (Pd–P–Pd 74 to 148°). That count leaves out Mg.", "No lower state came from starting with parallel spins."]}, "run_times": {"relaxation_and_ground_state": ["The learned potential PET-MAD, first guess at the structure, which DFT may not use (8 atoms): 12 s on 4 vCPUs (AMD EPYC).", "r²SCAN single point, 6 runs (8 atoms): from 8 s (240 k-points, light settings) to 19 s (240 k-points, spin-polarised, light settings) on 4 vCPUs (Intel Xeon), summing to 86 s.", "r²SCAN relaxation, 2 runs (8 atoms): 8 s (320 k-points, 6 steps) and 11 s (288 k-points, 10 steps) on 16 vCPUs (AMD EPYC).", "r²SCAN relaxation (8 atoms, 120 k-points, 5 steps): 22 s on 4 vCPUs (Intel Xeon).", "r²SCAN single point with band energies (8 atoms, 432 k-points, bands at 307 k-points): 11 s on 16 vCPUs (AMD EPYC).", "Together these used 16 vCPU-minutes."]}}